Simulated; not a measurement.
{"formula": "Mg2Sn2As3P", "space_group": "C2", "property": "point defect", "of": {"defect": "Mg on Sn's site"}, "method": {"name": "HSE06 supercell at one k-point, with the atoms held where r²SCAN+rVV10 left them after a search in PBEsol, and corrected for its size", "program": "VASP 6.6.1, with our DFT code for the band gap and the permittivities, and pydefect 0.10.1 for the correction", "known_error": "This sort of defect wasn't checked systematically, but donors' levels deeper than 0.1 eV were 0.3 eV from measured ones on average, and anion vacancies' 0.5 eV."}, "notes": ["Charges from 0 to −2 were calculated, in a supercell of 48 atoms whose images lie 11.2 Å apart. There, at one mean-value k-point, away from Γ, VASP relaxed nine defect structures with PBEsol, and then, with r²SCAN+rVV10, the best at each charge that the defect held. A relaxation stops, often at its first step in the second functional, once it is predicted to gain under 4 meV more in the first or 8 meV in the second, and that gain is counted. One that runs out of steps may have up to 50 meV left. The size correction (after Kumagai and Oba) uses a static permittivity of 11.3 to 12.2 by axis.", "Only the nearest neighbours are listed, so longer bonds may be left out.", "The remaining notes are on the crystal's structure and ground state.", "The gap in r²SCAN+rVV10 is typically 20 to 30% too narrow, by our tests."], "caution": "Some of these results are doubtful; see the notes after them.", "structure": {"cell": {"a": 13.186, "b": 6.044, "c": 6.004, "beta": 116.86}, "sites": [["Mg", "4c", 0.121, 0, 0.8629], ["Sn", "4c", 0.1242, 0.5105, 0.3777], ["As", "2a", 0, 0.2578, 0], ["As", "4c", 0.2502, 0.2579, 0.7533], ["P", "2b", 0, 0.7493, 0.5]], "relaxed_in": "r²SCAN+rVV10", "starting_structure": "a calculated one from the Open Quantum Materials Database"}, "values": {"host_band_gap_eV": 1.49, "stable_charges": [0, -1, -2], "further_charges_may_be_stable": true, "transition_levels": [{"charges": "0/-1", "above_valence_band_eV": null, "below_conduction_band_eV": null}, {"charges": "-1/-2", "above_valence_band_eV": null, "below_conduction_band_eV": null}]}, "ground_state": {"method": "r²SCAN+rVV10", "program": "our DFT code", "energy_above_hull_meV_per_atom": 2, "magnetic_order": "none"}, "notes_on_the_results": {"notes": ["VASP then ran HSE06 on two of the defect's structures and on the perfect cell, with the atoms held. Those are the states that were stable in r²SCAN or might become so, and the hybrid hasn't tested any other charge. The valence-band top is the perfect cell's highest level, moved by r²SCAN's step from its k-point to the true top, and the gap of 1.5 eV is HSE06's by our DFT code. These values leave out spin–orbit coupling, which narrows the ground state's gap by 0.05 eV.", "A carrier is widely spread in the hybrid. In so small a cell its exchange with itself and the size correction then make its level too deep, so that isn't settled. In our tests such acceptors came out 0.15 to 0.35 eV deeper than measured.", "As the Fermi level rises through the gap, the defect's charge goes from 0 to −1, then −2. (0/−1) isn't settled: at a charge of 0, a further hole may well be held like the one before it, but this method can't show by how much. (−1/−2) isn't settled, and came out 0.56 eV above the valence-band top and 0.92 eV below the conduction-band bottom. It isn't known whether the defect can turn positive.", "Counting from the valence-band top, the study from r²SCAN+rVV10's energies, in the same gap, has (0/−1) shallow, about 0.042 eV from the valence-band top by a hydrogen-like model; (−1/−2) shallow, about 0.17 eV from the valence-band top by a hydrogen-like model.", "At a charge of −2, it has 1 P at 2.50 Å and 3 As at 2.58 Å, where Sn had 1 P at 2.53 Å and 3 As at 2.61 Å. At a charge of −1, with one unpaired electron and 42% of the atoms' spin on four As, it has 1 P at 2.50 Å and 3 As at 2.57 to 2.61 Å, where Sn had 1 P at 2.53 Å and 3 As at 2.61 Å.", "At a charge of −1 a carrier has a wide orbital, which in so small a cell gains up to 0.10 eV too much by exchange with itself, so it may be bound that much less."]}, "run_times": {"this_property": ["Our DFT code, r²SCAN single point, 2 runs (8 atoms): 10 s (50 k-points) and 17 s (200 k-points) on 4 vCPUs (AMD EPYC).", "Our DFT code, r²SCAN single point with band energies, 3 runs (8 atoms): from 8 s (50 k-points, bands at 5 k-points) to 20 s (50 k-points, bands at 106 k-points) on 4 vCPUs (AMD EPYC), summing to 47 s.", "Our DFT code, HSE06 single point with band energies (8 atoms, 75 k-points, bands at 3 k-points): 2.0 min on 16 vCPUs (AMD EPYC).", "Our DFT code, r²SCAN DFPT Γ-point phonons, permittivity and Born charges with their ground state (8 atoms, 120 k-points, 8×8×8 k-mesh for the density and further k-points of its own for the field's response): 2.8 min on 16 vCPUs (AMD EPYC).", "pydefect, finite-size charge corrections, 9 runs: 2 to 4 s each on 4 vCPUs (AMD EPYC), summing to 26 s.", "Its runs, timed or not, include those on the perfect crystal, and the semilocal search for the defect's structures."]}}